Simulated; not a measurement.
{"formula": "Sr3Au2Sb2", "space_group": "C2/m", "property": "relaxed structure and formation energy", "method": {"name": "r²SCAN+rVV10", "program": "dft"}, "notes": ["A learned potential took the relaxation's first steps, and DFT finished it. No distortion of lower symmetry was looked for, except any that an order of spins or orbitals brings, so the crystal may be unstable against one.", "The values with spin–orbit coupling rest on a further run, with no atom moved. All the others leave it out.", "The hull is built from a list of measured and predicted phases of these elements, in the same method. Most of those were relaxed by a learned potential and then loosely by DFT, which in a few left the potential's cell as it was.", "In our tests the cohesive energies of 22 transition metals missed by 0.4 eV per atom on average, and a compound carries its elements' errors in proportion.", "The states at the Fermi level are averaged over about 0.1 eV.", "A label such as Sr1 counts that element's sites, in the structure's order.", "The formation energy is relative to fcc Sr (ferromagnetic in r²SCAN+rVV10, unlike the real metal; the moments lower that metal by about 8 meV per Sr atom), fcc Au and rhombohedral Sb.", "Our list of phases has no other structure of this formula, so none was compared."], "structure": {"cell": {"a": 11.668, "b": 4.718, "c": 8.064, "beta": 109.56}, "sites": [["Sr", "2a", 0, 0, 0], ["Sr", "4i", 0.1677, 0, 0.6499], ["Au", "4i", 0.3134, 0, 0.0613], ["Sb", "4i", 0.4551, 0, 0.6684]], "relaxed_in": "r²SCAN+rVV10", "before_relaxation": {"source": "a calculated one from the Alexandria database", "space_group": "C2/m", "cell": {"a": 11.768, "b": 4.793, "c": 8.162, "beta": 109.33}, "sites": [["Sr", "2a", 0, 0, 0], ["Sr", "4i", 0.1685, 0, 0.6511], ["Au", "4i", 0.3135, 0, 0.0618], ["Sb", "4i", 0.4558, 0, 0.6639]]}}, "values": {"formation_energy_eV_per_atom": -0.963, "energy_above_hull_meV_per_atom": 79, "cohesive_energy_eV_per_atom": 3.68, "band_gap_eV": 0.0, "states_at_fermi_level_per_eV_per_atom": 0.43, "unenhanced_sommerfeld_coefficient_mJ_per_K2_per_mol_of_atoms": 1.02, "density_g_per_cm3": 7.15, "volume_Å3_per_atom": 29.88, "magnetic_order": "none", "formation_energy_with_spin_orbit_eV_per_atom": -0.963, "band_gap_with_spin_orbit_eV": 0.0, "states_at_fermi_level_with_spin_orbit_per_eV_per_atom": 0.42, "dimensions_of_bonding": 3, "is_polar": false, "nearest_neighbours_Å": {"Au–Au": 2.78, "Au–Sb": 2.85, "Sr–Au": 3.18}, "neighbours": {"Sr1": "6 Au (4 at 3.36 and 2 at 3.52 Å), 4 Sb at 3.47 Å and 2 Sr at 3.94 Å", "Sr2": "3 Au (1 at 3.18 and 2 at 3.27 Å), 5 Sb (1 at 3.31, 2 at 3.43 and 2 at 3.46 Å) and 2 Sr at 3.85 and 3.94 Å", "Au": "2 Au at 2.78 Å, 1 Sb at 2.85 Å and 6 Sr at 3.18 to 3.52 Å", "Sb": "1 Au at 2.85 Å, 1 Sb at 3.22 Å and 7 Sr at 3.31 to 3.47 Å"}, "lowest_mixture_of_other_formulas": [{"formula": "Sr4Sb3", "space_group": "Pbam", "share_of_atoms": 0.4, "formation_energy_eV_per_atom": -1.261, "structure_is_from": "OQMD"}, {"formula": "SrAuSb", "space_group": "P6_3/mmc", "share_of_atoms": 0.343, "formation_energy_eV_per_atom": -1.002}, {"formula": "SrAu2", "space_group": "Imma", "share_of_atoms": 0.257, "formation_energy_eV_per_atom": -0.754, "structure_is_from": "the Materials Project"}], "energy_above_that_mixture_meV_per_atom": 79}, "notes_on_the_results": {"notes": ["No lower state came from starting with parallel or opposed spins. The first, coarse run had moments, which died in the relaxation."], "on_the_method": {"known_error": "On compounds with a large volume per atom in our tests, it missed measured formation enthalpies by 0.06 eV per atom and volumes by 1.7% on average. Its competing phases and elements may have used any of our builds. Put on one zero, their energies agreed within 0.13 meV per atom in nine of ten, but about one magnetic run in fifty ended in another state."}}, "run_times": {"relaxation_and_ground_state": ["The learned potential PET-MAD, first guess at the structure, which DFT may not use (7 atoms): 14 s on 4 vCPUs (AMD EPYC).", "r²SCAN+rVV10 single point, 6 runs (7 atoms): from 13 s (192 k-points, light settings) to 16 s (240 k-points, light settings) on 4 vCPUs (AMD EPYC), summing to 88 s.", "r²SCAN+rVV10 single point, 8 runs: from 8 s (7 atoms, 192 k-points, spin-polarised, light settings) to 34 s (14 atoms, 120 k-points, spin-polarised, light settings) on 16 vCPUs (AMD EPYC), summing to 2.2 min.", "r²SCAN+rVV10 relaxation, 2 runs (7 atoms, 192 k-points, spin-polarised, 6 steps): 21 to 35 s each on 16 vCPUs (AMD EPYC).", "r²SCAN+rVV10 single point with band energies (7 atoms, 240 k-points, bands at 282 k-points): 20 s on 16 vCPUs (AMD EPYC).", "r²SCAN+rVV10 single point with density of states (7 atoms, 108 k-points, 864-point k-mesh for the density of states): 9 s on 16 vCPUs (AMD EPYC).", "r²SCAN+rVV10+SOC single point with density of states (7 atoms, 108 k-points, 864-point k-mesh for the density of states): 36 s on 16 vCPUs (AMD EPYC).", "Together these used 74 vCPU-minutes."]}}